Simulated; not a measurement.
{"title": "Selective deposition: binding and first reactions of Ru(C₆H₆)(chd) [(benzene)(1,3-cyclohexadiene)ruthenium] on amorphous HfO₂ with 6.7 OH per nm²", "notation": "A star marks what is bound to the surface. ·H marks a molecule or ligand that has taken up a hydrogen. C₆H₆ is benzene and chd is 1,3-cyclohexadiene.", "series": [{"series": "Selective deposition: Ru(C₆H₆)(chd) [(benzene)(1,3-cyclohexadiene)ruthenium] on each surface", "what_changes": "the surface"}, {"series": "Selective deposition: each precursor on amorphous HfO₂ with 6.7 OH per nm²", "what_changes": "the precursor"}], "method": {"slab": "The slab was cut from a glass that the learned potential PET-MAD-S 1.6 quenched from the melt, and that r²SCAN+rVV10 relaxed to zero stress. Its lower part is held, and carries three split water molecules. That potential placed the water, and annealed the slab, and r²SCAN+rVV10 then chose among several forms. For this record DFT relaxed all but the 49 held atoms of the slab's 105 (Hf₂₈H₁₄O₆₃), in a periodic cell of 11.05 by 10.82 Å at 92° (1.19 nm²) that is 35 Å high.", "dft": "Plane-wave PAW DFT, with a cutoff of 540 eV (around which the plane waves fade out), the Γ point alone, Gaussian smearing of 0.01 eV and a dipole correction. Each gas is one molecule in a box, at the same cutoff. Structures were converged on r²SCAN+rVV10's own forces, to 0.03 eV/Å unless a doubt says otherwise, by our optimiser, in which a learned potential only chooses the next point. Each energy is then a single point with a search for lower electronic states, magnetic ones included. The values in HSE06-D3(BJ), optB88-vdW, rev-vdW-DF2 and ωB97M-V are such single points on r²SCAN+rVV10's structures, and not those methods' own minima or saddles. ωB97M-V was run only where r²SCAN+rVV10 gives the slab a gap of over 1.2 eV in all the states concerned.", "search_for_poses": "Poses of the whole molecule were proposed by the learned potential PET-MAD-S 1.6.0 and another learned potential, from 240 starts and by brief heating. DFT relaxed 7 of the lowest. The bound state is the lowest that stayed whole, of those and of the reactions' own starts, and a lower one may exist.", "search_for_reactions": "The sorts of reaction were chosen by rule, from the molecule's groups and the face's sites. Each was searched with the potential PET-MAD (PET-MAD-S 1.6, learned from r²SCAN without spin), with D3(BJ) added, from many docked starts at a few sites of each kind and from the lowest poses, by climbing from half-made bonds and by driving them. A second search with a learned potential proposed further paths. DFT followed the likeliest paths of the likeliest sorts, going by their tops and by how firmly their products are held. A product is its own path's, and a lower one may lie at another site. A saddle has a negative curvature in DFT, and was followed down on both sides. No barrier was searched for between the gas, the bound state and a path's own start. A lower path, or another reaction altogether, may exist.", "warnings": "The optimiser's points go through the program's interface for dynamics, which can warn of a trajectory's energy whenever the search jumps to an unrelated structure. A real change of electronic state at a given structure shows against its single point, and is then listed as a doubt.", "states": "All of these are r²SCAN+rVV10's, unless a key names another method. An atom's number is its place in the cell, and a bonded neighbour is any atom within about 1.3 times the sum of the covalent radii, which at a saddle can be a mere contact. Energies count from the surface before the step, with any arriving gas far away. An imaginary wavenumber is from DFT's curvature along a direction that the optimiser's model gave, so its size is a lower limit. A slab's gap and edges are those of the whole thin slab at its k-points, surface states and underside included, so they aren't the material's own. Where a molecule has no bound empty level, its LUMO is a state of its box. The dipole is the whole cell's, and is positive where its positive end is on top. Lists of vibrations hold the other atoms still, and so can give a smaller imaginary one. Positions are those of the molecule and the atoms that hold it, with the vacuum along +z."}, "known_errors": ["This method's transition states missed our check against measurements: r²SCAN+rVV10 put 18 of 19, mostly of small molecules on silicon and metals, lower against the gas than experiments do, and was off by 0.38 eV on average (76% of their mean size, or 3.7 decades in a rate at 250 °C), and rev-vdW-DF2 by 0.30 eV (59%). A second check judged r²SCAN+rVV10's mean errors by pass marks that we fixed beforehand. Its measurements are mostly of small molecules, and its desorptions mostly of weakly bound ones, near 200 K. The 55 free-energy barriers to desorption from metals were 22% off, mostly too high, which passes, but is no better than guessing one value for all (rev-vdW-DF2 was 30% off, mostly too low, and misses). Without Au and Ag r²SCAN+rVV10's error is 32%, which would miss. The 31 on bare oxides and graphite were 18% off, which passes (rev-vdW-DF2 was 29% off, and misses). The 20 prefactors of desorption were 1.5 decades off, mostly too high, which only just passes, but is no better than guessing one value for all. The 16 free-energy barriers to a first reaction on metals were 26% off, mostly too low, which misses (rev-vdW-DF2 was 26% off, mostly too low, and misses). The 14 free-energy barriers to a layer's decomposition on metals were 51% off, mostly too high, which misses, and is no better than guessing one value for all (rev-vdW-DF2 was 50% off, and misses). The worst was four times too high, in a perfect layer that left its fragments no free site, and 3 more layers gave no value. The 10 chances that a precursor reacts at a collision were 4.2 decades off, too high in 8, which misses, and is no better than guessing one value for all (rev-vdW-DF2 was 4.0 decades off, too high in 8, and misses). About half of those references are our estimates from the dose that saturates a face, whereas the calculation is for its best site. The 12 chances that H₂ or CH₄ reacts at a collision with a metal were 1.6 decades off, too high in 12, which passes (rev-vdW-DF2 was 1.0 decades off, too high in 10, and passes). The 43 full layers' densities were 27% off, which misses. On metals the outcome was right for 42 of 43 molecules that react on heating, and 18 of 27 that leave whole, which misses. Another 5 of its slowest cases hadn't ended. No rate was checked for a precursor of Mo, Ru or Hf, on a native oxide, or for any precursor on a layer.", "In r²SCAN+rVV10, 39 bound states moved by 0.02 eV on average (1% of the binding), and by 0.2 eV at most. The tops of 34 fastest reactions moved by 0.11 eV (11% of the barrier): four were lower by 0.1 to 0.5 eV, and three were higher, the worst by 0.8 and 1.2 eV. Once a slower reaction's top fell by 0.5 eV, which made it the fastest. Both searches share their potentials and their rules for sites, so they can miss the same path.", "Outside the rates, energies are electronic ones, extrapolated to no smearing, with no zero-point, thermal or entropy terms and no spin–orbit coupling. They hold for this slab and coverage, and the slab's size wasn't varied for this case.", "The face is one ideal slab, without steps, defects or impurities other than any that its description names, and it carries one such molecule in each cell.", "These are calculated steps on ideal slabs, and no forecast of whether or where a film grows, even where the methods agree. A rule that we built on such steps called 22 of 50 published cases of selective deposition rightly (44%), where always saying “no selectivity” gets 25."], "doubts": ["This is one patch of 1.2 nm² of one glass, whose sites differ from each other and from other patches'."], "binding": {"value": {"quantity": "adsorption energy, which is negative where it binds. With its sign turned it's the barrier to desorption, if none lies in the way of adsorption", "eV": {"r²SCAN+rVV10": -1.24, "HSE06-D3(BJ)": -1.52, "optB88-vdW": -1.34, "rev-vdW-DF2": -1.01, "ωB97M-V": -1.39}, "agreement": "The slab's 5 methods with dispersion agree on the sign, and span 0.51 eV, or 41% of r²SCAN+rVV10's value."}, "relaxed_poses_above_the_lowest_in_r²SCAN+rVV10_eV": "0.00, 0.00, 0.02, 0.05, 0.32, 1.04, 1.26. These are the relaxations' own energies, before any search for a lower magnetic state.", "held_by": "no bond or hydrogen bond, going by distances", "shortest_distances_Å": {"its H to the face's Hf": 2.84}, "states": {"the surface alone": {"bonded_neighbours_Å": {"Hf62": "O42 1.99, O78 2.00, O61 2.01, O80 2.12, O53 2.16, O54 2.20", "H99": "O72 0.96"}, "bader_charges_e": {"Hf62": 2.65, "H99": 0.59}, "gap_eV": {"r²SCAN+rVV10": 4.29, "HSE06-D3(BJ)": 5.31}, "band_edges_from_the_vacuum_eV": {"r²SCAN+rVV10": {"highest_filled": -5.69, "lowest_empty": -1.4}, "HSE06-D3(BJ)": {"highest_filled": -6.39, "lowest_empty": -1.07}}, "dipole_e_Å": 0.45}, "the free molecule": {"bonded_neighbours_Å": {"Ru106": "10 C at 2.13 to 2.24", "H130": "C122 1.08", "H132": "C124 1.09"}, "bader_charges_e": {"Ru106": 0.68, "H130": 0.02, "H132": -0.02}, "homo_lumo_gap_eV": {"r²SCAN+rVV10": 3.65, "HSE06-D3(BJ)": 4.42}}, "the bound molecule": {"bonded_neighbours_Å": {"Hf62": "O42 1.99, O78 2.00, O61 2.01, O80 2.12, O53 2.17, O54 2.20", "H99": "O72 0.96", "Ru106": "10 C at 2.12 to 2.26", "H130": "C122 1.08", "H132": "C124 1.09"}, "bader_charges_e": {"Hf62": 2.65, "H99": 0.59, "Ru106": 0.67, "H130": 0.0, "H132": -0.05, "sum over the atoms from the gas": 0.0}, "gap_eV": {"r²SCAN+rVV10": 3.32, "HSE06-D3(BJ)": 4.21}, "dipole_e_Å": 0.5}}, "vibrations": {"method": "r²SCAN+rVV10, harmonic, with imaginary wavenumbers written as negative", "moving_atoms": "C12H14Ru", "zero_point_energy_less_the_reactants_eV": 0.02, "wavenumbers_per_cm": [3201, 3191, 3179, 3164, 3159, 3158, 3150, 3147, 3094, 3054, 3032, 3022, 2976, 2953, 1532, 1510, 1493, 1475, 1465, 1455, 1440, 1437, 1414, 1403, 1348, 1341, 1328, 1269, 1260, 1196, 1163, 1156, 1149, 1145, 1118, 1077, 1043, 1032, 1022, 1016, 1011, 1005, 987, 977, 948, 937, 926, 910, 900, 877, 875, 857, 846, 838, 813, 805, 656, 633, 624, 617, 585, 531, 471, 428, 424, 418, 387, 372, 337, 312, 242, 159, 122, 111, 91, 63, 51, 46, 40, 35, 23]}, "positions_Å": "O42 -0.75 5.04 12.60; O53 -0.07 3.15 14.22; O54 0.39 6.87 13.92; O61 -2.76 4.70 14.80; Hf62 -0.81 5.16 14.58; O72 -6.02 2.81 17.59; O78 0.77 5.05 15.80; O80 -1.58 6.84 15.63; H99 -5.31 2.83 18.24; Ru106 -1.52 4.18 19.12; C107 0.31 5.38 19.54; C108 -0.18 4.86 20.77; C109 -1.52 5.10 21.14; C110 -2.37 5.86 20.28; C111 -1.86 6.41 19.08; C112 -0.52 6.17 18.70; H113 1.34 5.19 19.25; H114 0.45 4.25 21.39; H115 -1.92 4.67 22.05; H116 -3.41 6.00 20.54; H117 -2.52 6.99 18.43; H118 -0.15 6.55 17.77; C119 -2.83 1.45 19.72; C120 -1.38 1.11 19.34; C121 -0.77 2.23 18.52; C122 -1.53 2.83 17.47; C123 -2.87 3.17 17.82; C124 -3.19 2.82 19.18; H125 -3.52 0.70 19.32; H126 -2.95 1.45 20.81; H127 -0.78 0.95 20.24; H128 -1.33 0.17 18.77; H129 0.30 2.13 18.34; H130 -1.13 3.08 16.49; H131 -3.51 3.71 17.14; H132 -4.10 3.25 19.61"}, "reactions": [{"sort": "addition of the face's O–H to its chd ligand and its Ru", "equation": "O–H* + Ru(C₆H₆)(chd) → O–Ru(C₆H₆)(chd·H)*", "reacting_bonds": {"where_the_path's_search_began": "at an OH bonded to two Hf, with that group's own hydrogen", "bonds_to_form": ["H99–C121", "Ru106–O72"], "bonds_to_break": ["O72–H99"], "bonds_free_to_break_or_stay": ["Ru106–C121"]}, "outcome": "Two saddles were found on the path.", "values": [{"quantity": "barrier, from the bound molecule to the highest saddle", "eV": {"r²SCAN+rVV10": 1.14, "HSE06-D3(BJ)": 1.4, "optB88-vdW": 1.14, "rev-vdW-DF2": 1.17, "ωB97M-V": 1.22}, "agreement": "The slab's 5 methods with dispersion span 0.26 eV, or 23% of r²SCAN+rVV10's value."}, {"quantity": "energy of the highest saddle, from the reactants apart", "eV": {"r²SCAN+rVV10": -0.1, "HSE06-D3(BJ)": -0.12, "optB88-vdW": -0.2, "rev-vdW-DF2": 0.15, "ωB97M-V": -0.18}, "agreement": "The slab's 5 methods with dispersion disagree on the sign, and span 0.35 eV, about a value near zero."}, {"quantity": "reaction energy with all the products on the surface, from the reactants apart", "eV": {"r²SCAN+rVV10": -0.74, "HSE06-D3(BJ)": -0.7, "optB88-vdW": -0.85, "rev-vdW-DF2": -0.49, "ωB97M-V": -0.76}, "agreement": "The slab's 5 methods with dispersion agree on the sign, and span 0.36 eV, or 49% of r²SCAN+rVV10's value."}], "notes": ["Where two minima follow each other on the path, the saddle between them wasn't located. They can differ in conformation or in bonding."], "states": [{"state": "the path's start", "is": "a minimum", "energy_eV": -1.15, "lengths_Å": {"H99–C121": 2.32, "Ru106–O72": 3.99, "O72–H99": 0.97, "Ru106–C121": 2.2}, "bonded_neighbours_Å": {"O72": "H99 0.97, Hf74 2.12, Hf55 2.19", "H99": "O72 0.97", "Ru106": "10 C at 2.12 to 2.27", "C121": "H129 1.09, C122 1.43, C120 1.52, Ru106 2.20"}, "bader_charges_e": {"O72": -1.33, "H99": 0.6, "Ru106": 0.66, "C121": -0.15, "sum over the atoms from the gas": 0.01}, "gap_eV": {"r²SCAN+rVV10": 3.37, "HSE06-D3(BJ)": 4.15}, "dipole_e_Å": 0.43}, {"state": "saddle 1", "is": "a saddle", "energy_eV": -0.24, "lengths_Å": {"H99–C121": 1.36, "Ru106–O72": 3.29, "O72–H99": 1.48, "Ru106–C121": 2.3}, "angles_deg": {"O72–H99–C121": 140, "Ru106–C121–H99": 62, "H99–O72–Ru106": 25, "C121–Ru106–O72": 54}, "imaginary_wavenumber_per_cm": 944, "bonded_neighbours_Å": {"O72": "Hf74 2.03, Hf55 2.08", "H99": "C121 1.36", "Ru106": "10 C at 2.09 to 2.30", "C121": "H129 1.09, H99 1.36, C122 1.47, C120 1.53, Ru106 2.30"}, "bader_charges_e": {"O72": -1.3, "H99": 0.28, "Ru106": 0.74, "C121": -0.17, "sum over the atoms from the gas": 0.48}, "gap_eV": {"r²SCAN+rVV10": 2.98, "HSE06-D3(BJ)": 4.16}, "dipole_e_Å": 1.22}, {"state": "intermediate 1", "is": "a minimum", "energy_eV": -0.49, "lengths_Å": {"H99–C121": 1.19, "Ru106–O72": 4.15, "O72–H99": 2.91, "Ru106–C121": 2.35}, "other_bonds_since_the_reactants": "H99–Ru106 formed, and O51–Hf55 parted"}, {"state": "saddle 2", "is": "a saddle", "energy_eV": -0.1, "lengths_Å": {"H99–C121": 1.12, "Ru106–O72": 3.02, "O72–H99": 1.96, "Ru106–C121": 2.68}, "angles_deg": {"O72–H99–C121": 166, "Ru106–C121–H99": 62, "H99–O72–Ru106": 51, "C121–Ru106–O72": 65}, "imaginary_wavenumber_per_cm": 110, "bonded_neighbours_Å": {"O72": "Hf74 2.01, Hf55 2.04", "H99": "C121 1.12", "Ru106": "9 C at 2.11 to 2.28", "C121": "H129 1.09, H99 1.12, C122 1.50, C120 1.53"}, "bader_charges_e": {"O72": -1.33, "H99": 0.09, "Ru106": 0.81, "C121": -0.02, "sum over the atoms from the gas": 0.74}, "gap_eV": {"r²SCAN+rVV10": 1.84, "HSE06-D3(BJ)": 3.06}, "dipole_e_Å": 1.45}, {"state": "intermediate 2", "is": "a minimum", "energy_eV": -0.76, "lengths_Å": {"H99–C121": 1.09, "Ru106–O72": 2.15, "O72–H99": 2.62, "Ru106–C121": 3.2}}, {"state": "the path's end", "is": "a minimum", "energy_eV": -0.74, "lengths_Å": {"H99–C121": 1.09, "Ru106–O72": 2.18, "O72–H99": 2.37, "Ru106–C121": 3.16}, "bonded_neighbours_Å": {"O72": "Hf74 2.06, Hf55 2.19, Ru106 2.18", "H99": "C121 1.09", "Ru106": "9 C at 2.10 to 2.30, O72 2.18", "C121": "H99 1.09, H129 1.10, C122 1.51, C120 1.53"}, "bader_charges_e": {"O72": -1.29, "H99": 0.05, "Ru106": 0.89, "C121": 0.07, "sum over the atoms from the gas": 0.66}, "gap_eV": {"r²SCAN+rVV10": 3.04, "HSE06-D3(BJ)": 4.04}, "dipole_e_Å": 1.0}], "vibrations_at_its_top": {"method": "r²SCAN+rVV10, harmonic, with imaginary wavenumbers written as negative", "moving_atoms": "C12H15O2Ru", "zero_point_energy_less_the_reactants_eV": 0.07, "wavenumbers_per_cm": [3194, 3186, 3184, 3170, 3163, 3156, 3150, 3136, 3124, 3087, 3070, 3060, 3013, 3002, 2690, 1546, 1513, 1484, 1479, 1468, 1467, 1460, 1444, 1433, 1401, 1368, 1353, 1337, 1329, 1320, 1278, 1203, 1185, 1166, 1161, 1150, 1136, 1120, 1053, 1049, 1045, 1026, 1018, 1010, 1000, 990, 970, 962, 960, 955, 930, 924, 894, 871, 858, 848, 820, 819, 731, 701, 646, 636, 622, 613, 568, 523, 480, 451, 450, 442, 430, 426, 405, 371, 319, 302, 287, 261, 251, 212, 155, 134, 93, 87, 73, 55, 48, 32, 25, -144]}, "positions_Å": {"saddle 2": "Hf55 4.23 4.71 16.87; O72 5.06 2.93 17.41; Hf74 4.90 1.48 16.02; H99 4.82 2.94 19.36; Ru106 7.15 2.63 19.57; C107 8.94 3.52 20.26; C108 8.32 4.57 19.52; C109 7.89 4.30 18.22; C110 8.18 3.06 17.58; C111 8.91 2.07 18.24; C112 9.23 2.28 19.61; H113 9.20 3.66 21.30; H114 8.10 5.53 19.99; H115 7.27 5.02 17.70; H116 7.78 2.89 16.59; H117 9.15 1.13 17.76; H118 9.70 1.48 20.18; C119 5.13 0.33 19.78; C120 4.07 1.24 20.37; C121 4.61 2.67 20.43; C122 5.86 2.75 21.26; C123 6.67 1.59 21.36; C124 6.52 0.67 20.29; H125 4.93 -0.72 20.03; H126 5.10 0.37 18.69; H127 3.16 1.22 19.76; H128 3.81 0.92 21.38; H129 3.89 3.42 20.75; H130 5.97 3.54 21.99; H131 7.48 1.52 22.08; H132 7.26 -0.11 20.18", "the path's end": "Hf55 4.23 4.58 16.83; O72 5.16 2.79 17.66; Hf74 4.97 1.36 16.18; H99 3.50 3.23 19.30; Ru106 6.65 2.71 19.24; C107 8.27 3.57 20.36; C108 7.93 4.58 19.43; C109 7.86 4.24 18.08; C110 8.27 2.95 17.62; C111 8.71 1.97 18.52; C112 8.64 2.27 19.91; H113 8.24 3.78 21.42; H114 7.63 5.57 19.75; H115 7.43 4.92 17.37; H116 8.18 2.74 16.56; H117 9.01 0.99 18.18; H118 8.88 1.50 20.63; C119 4.43 0.49 19.66; C120 3.34 1.34 20.32; C121 3.68 2.83 20.30; C122 5.10 3.07 20.76; C123 5.93 1.95 21.06; C124 5.80 0.88 20.13; H125 4.27 -0.57 19.89; H126 4.34 0.56 18.58; H127 2.38 1.16 19.84; H128 3.25 1.01 21.37; H129 3.01 3.37 20.97; H130 5.27 3.98 21.34; H131 6.68 1.97 21.83; H132 6.54 0.08 20.18"}}, {"sort": "addition of the face's O–H to its C₆H₆ ligand and its Ru", "equation": "O–H* + Ru(C₆H₆)(chd) → O–Ru(chd)(C₆H₆·H)*", "outcome": "All the structures that it had calculated, on any proposed path, were then linked to their near neighbours. The top that is given is the highest structure on the lowest such chain from the whole molecule to a product of this sort, perhaps at another site. That product is the one given on the surface. Any doubts or notes on a saddle or a path are the first search's.", "doubts": ["Its top is the highest structure on the lowest way through all that DFT's search calculated, and may be no true saddle.", "Some of these results are doubtful; see the notes after them."], "values": [{"quantity": "barrier, from the bound molecule to the approximate top", "eV": {"r²SCAN+rVV10": 1.6, "HSE06-D3(BJ)": 1.97, "optB88-vdW": 1.54, "rev-vdW-DF2": 1.58, "ωB97M-V": 2.17}, "agreement": "The slab's 5 methods with dispersion span 0.63 eV, or 39% of r²SCAN+rVV10's value."}, {"quantity": "energy of the approximate top, from the reactants apart", "eV": {"r²SCAN+rVV10": 0.36, "HSE06-D3(BJ)": 0.45, "optB88-vdW": 0.2, "rev-vdW-DF2": 0.57, "ωB97M-V": 0.77}, "agreement": "The slab's 5 methods with dispersion agree on the sign, and span 0.57 eV, or 158% of r²SCAN+rVV10's value."}, {"quantity": "reaction energy with all the products on the surface, from the reactants apart", "eV": {"r²SCAN+rVV10": -0.39, "HSE06-D3(BJ)": -0.31, "optB88-vdW": -0.53, "rev-vdW-DF2": -0.17, "ωB97M-V": -0.32}, "agreement": "The slab's 5 methods with dispersion agree on the sign, and span 0.36 eV, or 92% of r²SCAN+rVV10's value."}], "states": [{"state": "the approximate top", "lengths_Å": {"H99–C110": 1.34, "Ru106–O72": 2.15, "O72–H99": 1.31, "Ru106–C110": 3.21}, "bonded_neighbours_Å": {"O72": "Hf74 2.14, Hf55 2.29, Ru106 2.15", "H99": "C110 1.34", "Ru106": "C107 2.08, C122 2.08, C123 2.10, C124 2.12, C121 2.12, C112 2.46, O72 2.15", "C110": "H116 1.09, H99 1.34, C111 1.44, C109 1.45"}, "bader_charges_e": {"O72": -1.27, "H99": 0.38, "Ru106": 0.78, "C110": -0.13}, "gap_eV": {"r²SCAN+rVV10": 2.69, "HSE06-D3(BJ)": 3.58}, "dipole_e_Å": 0.6}, {"state": "the products together on the surface", "bonded_neighbours_Å": {"O72": "Hf74 2.07, Hf55 2.17, Ru106 2.18", "H99": "C110 1.09", "Ru106": "9 C at 2.14 to 2.37, O72 2.18", "C110": "H99 1.09, H116 1.10, C111 1.50, C109 1.51"}, "bader_charges_e": {"O72": -1.28, "H99": 0.06, "Ru106": 0.9, "C110": 0.08}, "gap_eV": {"r²SCAN+rVV10": 3.08, "HSE06-D3(BJ)": 4.21}, "dipole_e_Å": 1.23}], "notes_on_the_results": {"doubts": ["A stretch of that way, between two like minima, has no located saddle, and a higher one may lie there."]}}, {"sort": "loss of its chd to the gas", "equation": "Ru(C₆H₆)(chd) → Ru(C₆H₆)* + chd", "reacting_bonds": {"where_the_path's_search_began": "at an O atom bonded to four Hf", "bonds_to_form": ["Ru106–O67"], "bonds_to_break": ["Ru106–C121", "Ru106–C122", "Ru106–C123", "Ru106–C124"]}, "outcome": "Two saddles were found on the path.", "doubts": ["Some of these results are doubtful; see the notes after them."], "values": [{"quantity": "barrier, from the bound molecule to the highest saddle", "eV": {"r²SCAN+rVV10": 2.81, "HSE06-D3(BJ)": 2.84, "optB88-vdW": 2.67, "rev-vdW-DF2": 2.87}, "agreement": "The slab's 4 methods with dispersion span 0.20 eV, or 7% of r²SCAN+rVV10's value."}, {"quantity": "energy of the highest saddle, from the reactants apart", "eV": {"r²SCAN+rVV10": 1.58, "HSE06-D3(BJ)": 1.32, "optB88-vdW": 1.33, "rev-vdW-DF2": 1.86}, "agreement": "The slab's 4 methods with dispersion agree on the sign, and span 0.54 eV, or 34% of r²SCAN+rVV10's value."}, {"quantity": "reaction energy with all the products on the surface, from the reactants apart", "eV": {"r²SCAN+rVV10": 1.02, "HSE06-D3(BJ)": 0.72, "optB88-vdW": 0.86, "rev-vdW-DF2": 1.33}, "agreement": "The slab's 4 methods with dispersion agree on the sign, and span 0.61 eV, or 60% of r²SCAN+rVV10's value."}, {"quantity": "reaction energy with the by-product in the gas, from the reactants apart", "eV": {"r²SCAN+rVV10": 1.81, "HSE06-D3(BJ)": 1.65, "optB88-vdW": 1.72, "rev-vdW-DF2": 1.95}, "agreement": "The slab's 4 methods with dispersion agree on the sign, and span 0.30 eV, or 17% of r²SCAN+rVV10's value."}, {"quantity": "desorption energy of the by-product, which includes the surface's relaxation afterwards, with no barrier searched for", "eV": {"r²SCAN+rVV10": 0.78, "HSE06-D3(BJ)": 0.93, "optB88-vdW": 0.86, "rev-vdW-DF2": 0.62}, "agreement": "The slab's 4 methods with dispersion agree on the sign, and span 0.31 eV, or 40% of r²SCAN+rVV10's value."}], "notes": ["Where two minima follow each other on the path, the saddle between them wasn't located. They can differ in conformation or in bonding."], "states": [{"state": "saddle 2", "is": "a saddle", "energy_eV": 1.58, "lengths_Å": {"Ru106–O67": 3.04, "Ru106–C121": 5.41, "Ru106–C122": 5.38, "Ru106–C123": 4.17, "Ru106–C124": 4.21}, "angles_deg": {"C121–Ru106–O67": 79, "C122–Ru106–O67": 113, "C123–Ru106–O67": 114, "C124–Ru106–O67": 127}, "imaginary_wavenumber_per_cm": 84, "bonded_neighbours_Å": {"O67": "Hf69 2.21, Hf71 2.21, Hf49 2.21, Hf73 2.30", "Ru106": "O76 2.05, C107 2.13, C110 2.13, C108 2.14, C109 2.14, C111 2.47, C112 2.48", "C121": "H129 1.09, C122 1.34, C120 1.50", "C122": "H130 1.08, C121 1.34, C123 1.45", "C123": "H131 1.08, C124 1.34, C122 1.45", "C124": "H132 1.09, C123 1.34, C119 1.50"}, "bader_charges_e": {"O67": -1.37, "Ru106": 0.37, "C121": -0.06, "C122": -0.07, "C123": -0.04, "C124": -0.06}, "gap_eV": {"r²SCAN+rVV10": 1.16, "HSE06-D3(BJ)": 2.1}, "dipole_e_Å": 0.56, "other_bonds_since_the_reactants": "O76–Ru106 formed"}, {"state": "the path's end", "is": "a minimum", "energy_eV": 1.02, "lengths_Å": {"Ru106–O67": 2.37, "Ru106–C121": 5.54, "Ru106–C122": 5.55, "Ru106–C123": 4.59, "Ru106–C124": 4.56}, "bonded_neighbours_Å": {"O67": "Hf71 2.23, Hf69 2.25, Hf73 2.27, Hf49 2.36, Ru106 2.37", "Ru106": "O76 2.09, O67 2.37, C110 2.17, C111 2.17, C107 2.21, C108 2.22, C112 2.28, C109 2.28", "C121": "H129 1.09, C122 1.34, C120 1.50", "C122": "H130 1.08, C121 1.34, C123 1.46", "C123": "H131 1.08, C124 1.34, C122 1.46", "C124": "H132 1.09, C123 1.34, C119 1.50"}, "bader_charges_e": {"O67": -1.34, "Ru106": 0.43, "C121": -0.05, "C122": -0.07, "C123": -0.04, "C124": -0.05}, "gap_eV": {"r²SCAN+rVV10": 1.74, "HSE06-D3(BJ)": 2.6}, "dipole_e_Å": 0.64, "other_bonds_since_the_reactants": "O76–Ru106 formed"}, {"state": "the surface after the step", "is": "a minimum", "lengths_Å": {"Ru106–O67": 2.38}, "bonded_neighbours_Å": {"O67": "Hf71 2.23, Hf69 2.26, Hf73 2.29, Hf49 2.34, Ru106 2.38", "Ru106": "O76 2.08, O67 2.38, C111 2.15, C110 2.15, C107 2.21, C108 2.22, C112 2.27, C109 2.29"}, "bader_charges_e": {"O67": -1.35, "Ru106": 0.43}, "gap_eV": {"r²SCAN+rVV10": 2.16, "HSE06-D3(BJ)": 3.11}, "band_edges_from_the_vacuum_eV": {"r²SCAN+rVV10": {"highest_filled": -3.83, "lowest_empty": -1.67}, "HSE06-D3(BJ)": {"highest_filled": -4.27, "lowest_empty": -1.17}}, "dipole_e_Å": 0.57, "other_bonds_since_the_reactants": "O76–Ru106 formed"}], "notes_on_the_results": {"doubts": ["Ru106–C123 and Ru106–C124 parted between intermediate 1 and intermediate 2, where no saddle was located, so the saddles given are those of other parts of the step.", "Intermediate 2 lies 1.50 eV above intermediate 1. No path up to it was converged, so a higher saddle may lie there.", "Another proposed path, which might be lower, came to nothing in DFT. It reacted in another way first.", "In saddle 2 the molecule comes within 2.3 Å of its periodic image, so the values are those of a crowded layer.", "At saddle 2 none of the step's own bonds is clearly forming or breaking: each is either well beyond a bond's length or little changed by the unstable mode, in which Ru106 moves most. So it's either a very loose saddle or that of another motion on the way, such as a group's turning. Values that rest on it are this path's, and a better path may lie lower.", "The single point of saddle 1 has a force of 0.15 eV/Å, where the run that made its structure had 0.03.", "The single point of saddle 2 has a force of 0.27 eV/Å, where the run that made its structure had 0.02."]}}], "rates": {"about": "Rates are by transition-state theory, from each named method's energies on r²SCAN+rVV10's structures, with a value for each temperature. The spread is the range of the methods' logarithms. rev-vdW-DF2 and optB88-vdW are close kin, so their agreement shows little. Gases are ideal, with their translation, rigid rotation, symmetry number and spin. Calculated vibrations are r²SCAN+rVV10's harmonic ones, of the whole molecule and of the surface's light atoms that it engages. A small imaginary one counts as real, and any under 50 cm⁻¹ is raised to that. Estimated vibrations come from a rule of ours, which turns a gas's rigid motions into soft vibrations and is fitted to calculated ones, so their prefactors are only typical ones. On 919 calculated states, most of them outside that fit, it misses the free energy's thermal part by 12% on average (about 13-fold in a rate at 280 °C), and by far more with bulky ligands, so it's shifted to match a like calculated state where there is one. Every site is taken to cover 0.2 nm², to match the calculated one, to ignore its neighbours and to trap each molecule that strikes it while it's empty. Desorption follows from that by detailed balance. “At once” marks a constant over kT/h, about 10¹³ s⁻¹, where this theory fails and no spread is given. A reaction's rate is how fast an unreacted site is converted for good, if that were its only reaction. A product can fall back until its by-product leaves, or until a further step uses it up, which is assumed to take a second. Only the time that a site spends unreacted is counted, so a rate can exceed that step's. The rate includes the wait for a molecule, so it can't exceed the collisions, and methods that all reach that limit may still differ on the barrier. Tunnelling, other conformers and a weakly bound molecule's free gliding are left out, so the spread isn't the whole error. These are single steps on an ideal face, and not rates of growth.", "celsius": [150, 250, 350, 450], "gas_pressure_Pa": 10, "log10_collisions_with_a_site_per_second": [4.2, 4.2, 4.1, 4.1], "the_whole_molecule": {"vibrations": "calculated", "entropy_of_adsorption_J_per_mol_K_at_250_C_and_1_bar": -187, "desorption": {"log10_prefactor_per_second_at_250_C": 17.7, "arrhenius_activation_energy_eV_at_250_C": {"r²SCAN+rVV10": 1.12, "rev-vdW-DF2": 0.9, "optB88-vdW": 1.23, "HSE06-D3(BJ)": 1.41, "ωB97M-V": 1.28}, "log10_rate_constant_per_second": {"r²SCAN+rVV10": [4.3, 6.9, 8.6, 9.8], "rev-vdW-DF2": [6.9, 9.0, 10.4, 11.4], "optB88-vdW": [3.0, 5.9, 7.7, 9.1], "HSE06-D3(BJ)": [0.9, 4.1, 6.3, 7.8], "ωB97M-V": [2.4, 5.3, 7.3, 8.7], "spread": [6.0, 4.9, 4.1, 3.6]}}, "log10_share_of_sites_taken_if_it_did_not_react": {"r²SCAN+rVV10": [-0.3, -2.7, -4.5, -5.7], "rev-vdW-DF2": [-2.7, -4.9, -6.3, -7.3], "optB88-vdW": [0.0, -1.7, -3.6, -5.0], "HSE06-D3(BJ)": [0.0, -0.3, -2.2, -3.8], "ωB97M-V": [0.0, -1.2, -3.2, -4.6], "spread": [2.7, 4.6, 4.1, 3.5]}}, "reactions": [{"equation": "O–H* + Ru(C₆H₆)(chd) → O–Ru(C₆H₆)(chd·H)*", "note": "By r²SCAN+rVV10 at 150 °C its product mostly falls back, so its rate rests on the assumed further step, and would be higher if that is quicker.", "vibrations": "calculated", "over_its_transition_state_from_the_bound_molecule": {"log10_prefactor_per_second_at_250_C": 11.5, "arrhenius_activation_energy_eV_at_250_C": {"r²SCAN+rVV10": 1.15, "rev-vdW-DF2": 1.17, "optB88-vdW": 1.15, "HSE06-D3(BJ)": 1.41, "ωB97M-V": 1.23}, "log10_rate_constant_per_second": {"r²SCAN+rVV10": [-2.2, 0.4, 2.2, 3.5], "rev-vdW-DF2": [-2.5, 0.2, 2.0, 3.3], "optB88-vdW": [-2.2, 0.4, 2.2, 3.4], "HSE06-D3(BJ)": [-5.3, -2.1, 0.1, 1.6], "ωB97M-V": [-3.1, -0.3, 1.6, 2.9], "spread": [3.1, 2.5, 2.1, 1.9]}}, "log10_reverse_rate_constant_per_second": {"r²SCAN+rVV10": [5.3, 6.8, 7.7, 8.4], "rev-vdW-DF2": [5.5, 6.9, 7.8, 8.5], "optB88-vdW": [5.2, 6.7, 7.7, 8.4], "HSE06-D3(BJ)": [6.2, 7.4, 8.3, 8.9], "ωB97M-V": [6.1, 7.4, 8.3, 8.9], "spread": [1.0, 0.7, 0.6, 0.5]}, "log10_rate_of_first_reaching_its_product_per_site_per_second": {"r²SCAN+rVV10": [-2.6, -2.3, -2.3, -2.3], "rev-vdW-DF2": [-5.3, -4.7, -4.3, -4.0], "optB88-vdW": [-2.3, -1.3, -1.5, -1.6], "HSE06-D3(BJ)": [-5.3, -2.4, -2.1, -2.1], "ωB97M-V": [-3.1, -1.6, -1.6, -1.7], "spread": [3.0, 3.4, 2.8, 2.4]}, "log10_rate_per_site_per_second_if_it_were_the_only_reaction": {"r²SCAN+rVV10": [-7.9, -9.1, -10.0, -10.7], "rev-vdW-DF2": [-10.7, -11.6, -12.1, -12.5], "optB88-vdW": [-7.5, -8.0, -9.1, -9.9], "HSE06-D3(BJ)": [-11.5, -9.8, -10.4, -11.0], "ωB97M-V": [-9.3, -9.0, -9.9, -10.6], "spread": [4.0, 3.6, 3.0, 2.6]}}, {"equation": "O–H* + Ru(C₆H₆)(chd) → O–Ru(chd)(C₆H₆·H)*", "note": "An approximate top stands in for its transition state, so its rate is rough. By r²SCAN+rVV10 at 150 °C its product mostly falls back, so its rate rests on the assumed further step, and would be higher if that is quicker.", "vibrations": "calculated", "over_its_transition_state_from_the_bound_molecule": {"log10_prefactor_per_second_at_250_C": 12.0, "log10_rate_constant_per_second": {"r²SCAN+rVV10": [-5.7, -2.3, 0.0, 1.6], "rev-vdW-DF2": [-5.5, -2.2, 0.1, 1.7], "optB88-vdW": [-5.0, -1.8, 0.4, 2.0], "HSE06-D3(BJ)": [-10.1, -5.9, -3.0, -1.0], "ωB97M-V": [-12.5, -7.8, -4.6, -2.3], "spread": [7.5, 6.0, 5.0, 4.3]}}, "log10_rate_per_site_per_second_if_it_were_the_only_reaction": {"r²SCAN+rVV10": [-12.2, -12.6, -13.0, -13.3], "rev-vdW-DF2": [-14.6, -14.8, -14.8, -14.9], "optB88-vdW": [-11.5, -11.3, -11.9, -12.4], "HSE06-D3(BJ)": [-16.2, -13.7, -13.7], "ωB97M-V": [-14.6, -13.3, -13.6, -13.8]}}, {"equation": "Ru(C₆H₆)(chd) → Ru(C₆H₆)* + chd", "vibrations": "calculated and estimated", "over_its_transition_state_from_the_bound_molecule": {"log10_prefactor_per_second_at_250_C": 11.5, "log10_rate_constant_per_second": {"r²SCAN+rVV10": [-22.1, -15.7, -11.3, -8.2], "rev-vdW-DF2": [-22.8, -16.3, -11.8, -8.6], "optB88-vdW": [-20.5, -14.3, -10.2, -7.2], "HSE06-D3(BJ)": [-22.4, -15.9, -11.5, -8.4], "spread": [2.3, 2.0, 1.6, 1.4]}}, "log10_rate_per_site_per_second_if_it_were_the_only_reaction": {"r²SCAN+rVV10": [-22.5, -18.4, -15.8], "rev-vdW-DF2": [-25.6, -21.1, -18.1, -15.9], "optB88-vdW": [-20.5, -16.1, -13.8, -12.2], "HSE06-D3(BJ)": [-22.4, -16.2, -13.7, -12.1]}}]}, "run_times": ["placing of the adsorbate's starts, by geometry alone: 3 s on 4 vCPUs (AMD EPYC).", "relaxations with a learned potential, and not DFT, 2 runs (132 atoms): 3 to 49 s each on one shared H100.", "anneals by molecular dynamics, and relaxations with a learned potential, and not DFT, 4 runs (118 to 132 atoms): 15 to 78 s each on one shared H100.", "search for poses with the learned potential PET-MAD-S 1.6.0 and D3 (132 atoms): 1,202 s on 16 vCPUs (Intel Xeon).", "r²SCAN+rVV10 relaxation, with the learned potential PET-MAD choosing the steps, 17 runs (105 to 132 atoms): 51 to 210 s each on 16 vCPUs (AMD EPYC, Intel Xeon).", "r²SCAN+rVV10 single point, with a search for lower electronic states, 27 runs (105 to 132 atoms): 91 to 858 s each on 16 vCPUs (AMD EPYC, Intel Xeon).", "r²SCAN+rVV10 relaxation of a molecule in the DFT code, with the learned potential PET-MAD choosing the steps (27 atoms): 35 s on 16 vCPUs (AMD EPYC).", "r²SCAN+rVV10 single point of a molecule in the DFT code, with a search for lower electronic states (27 atoms): 53 s on 16 vCPUs (AMD EPYC).", "search for the step's paths with the learned potential PET-MAD and D3(BJ), 3 runs (132 atoms): 5,261 to 6,775 s each on 16 vCPUs (AMD EPYC, Intel Xeon).", "first guesses at the step's saddles with the learned potential PET-MAD and D3(BJ), 3 runs (132 atoms): 452 to 525 s each on 16 vCPUs (AMD EPYC, Intel Xeon).", "searches for saddles and their ends with a learned potential, and not DFT, 9 runs (132 atoms): 28 to 335 s each on one shared H100.", "turning groups about their bonds, with no energies, 3 runs: 2 s each on 4 vCPUs (AMD EPYC, Intel Xeon).", "checks of the proposed structures with the learned potential PET-MAD and D3(BJ), 3 runs (132 atoms): 329 to 581 s each on 8 vCPUs (AMD EPYC).", "r²SCAN+rVV10 search for saddles and their ends in the DFT code, with the learned potential PET-MAD choosing the steps, 3 runs (132 atoms): 2,478 to 19,346 s each on 32 vCPUs (AMD EPYC, Intel Xeon).", "rev-vdW-DF2 single point of a molecule in the DFT code, with a search for lower electronic states (27 atoms): 60 s on 16 vCPUs (AMD EPYC).", "optB88-vdW single point of a molecule in the DFT code, with a search for lower electronic states (27 atoms): 26 s on 16 vCPUs (AMD EPYC).", "HSE06-D3(BJ) single point of a molecule in the DFT code, with a search for lower electronic states (27 atoms): 14 s on one H200.", "ωB97M-V single point of a molecule in the DFT code, with a search for lower electronic states (27 atoms): 28 s on one H200.", "rev-vdW-DF2 single point, with a search for lower electronic states, 5 runs (105 to 132 atoms): 53 to 85 s each on 16 vCPUs (AMD EPYC).", "optB88-vdW single point, with a search for lower electronic states, 5 runs (105 to 132 atoms): 46 to 107 s each on 16 vCPUs (AMD EPYC, Intel Xeon).", "HSE06-D3(BJ) single point, with a search for lower electronic states, 2 runs (105 to 132 atoms): 24 s each on one H200.", "ωB97M-V single point, with a search for lower electronic states, 2 runs (105 to 132 atoms): 50 to 73 s each on one H200.", "rev-vdW-DF2 single points on 4 structures in the DFT code, with a search for lower electronic states (132 atoms): 1,285 s on 16 vCPUs (Intel Xeon).", "optB88-vdW single points on 4 structures in the DFT code, with a search for lower electronic states (132 atoms): 387 s on 16 vCPUs (AMD EPYC).", "HSE06-D3(BJ) single points on 4 structures in the DFT code, with a search for lower electronic states (132 atoms): 2,178 s on 16 vCPUs (AMD EPYC).", "a run of the DFT code that needed more memory (132 atoms): 3,232 s on 16 vCPUs (AMD EPYC).", "ωB97M-V single points on 4 structures in the DFT code, with a search for lower electronic states (132 atoms): 4,531 s on 32 vCPUs (AMD EPYC).", "HSE06-D3(BJ) single point, with a search for lower electronic states, 3 runs (132 atoms): 504 to 793 s each on 16 vCPUs (AMD EPYC, Intel Xeon).", "ωB97M-V single point, with a search for lower electronic states, 3 runs (132 atoms): 2,007 to 2,205 s each on 16 vCPUs (AMD EPYC).", "rev-vdW-DF2 single points on 3 structures in the DFT code, with a search for lower electronic states (132 atoms): 776 s on 16 vCPUs (Intel Xeon).", "optB88-vdW single points on 3 structures in the DFT code, with a search for lower electronic states (132 atoms): 659 s on 16 vCPUs (AMD EPYC).", "HSE06-D3(BJ) single points on 3 structures in the DFT code, with a search for lower electronic states (132 atoms): 1,432 s on 16 vCPUs (AMD EPYC).", "ωB97M-V single points on 3 structures in the DFT code, with a search for lower electronic states (132 atoms): 7,348 s on 16 vCPUs (AMD EPYC).", "r²SCAN+rVV10 relaxation of a molecule in the DFT code, with the learned potential PET-MAD choosing the steps (14 atoms): 26 s on 8 vCPUs (AMD EPYC).", "r²SCAN+rVV10 single point of a molecule in the DFT code, with a search for lower electronic states (14 atoms): 42 s on 8 vCPUs (AMD EPYC).", "rev-vdW-DF2 single point of a molecule in the DFT code, with a search for lower electronic states (14 atoms): 19 s on 8 vCPUs (AMD EPYC).", "optB88-vdW single point of a molecule in the DFT code, with a search for lower electronic states (14 atoms): 21 s on 8 vCPUs (AMD EPYC).", "HSE06-D3(BJ) single point of a molecule in the DFT code, with a search for lower electronic states (14 atoms): 27 s on 8 vCPUs (AMD EPYC).", "rev-vdW-DF2 single points on 5 structures in the DFT code, with a search for lower electronic states (132 atoms): 540 s on 16 vCPUs (AMD EPYC).", "optB88-vdW single points on 5 structures in the DFT code, with a search for lower electronic states (132 atoms): 552 s on 16 vCPUs (AMD EPYC).", "HSE06-D3(BJ) single points on 5 structures in the DFT code, with a search for lower electronic states (132 atoms): 7,325 s on 16 vCPUs (Intel Xeon).", "r²SCAN+rVV10 force constants by finite differences in the DFT code, 23 runs (27 to 132 atoms): 222 to 2,120 s each on 16 vCPUs (AMD EPYC, Intel Xeon)."]}